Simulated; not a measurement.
{"series": "Ions by the loss of NMe2 from Mg(NMe2)X, in the gas", "what_changes": "the ligand X", "about": "These values are gathered from the members' own records, and the series may have further members that aren't given here. A pair of members is compared in the methods that have both. The methods disagree on it if two put it in opposite orders, each by more than any stated margin, and it's otherwise too close to tell if one is within that margin. Signs are counted likewise. A percentage is null where the mean size is within the margin. Agreement between methods doesn't show that they're right.", "quantities": [{"quantity": "the threshold at 0 K of dissociative attachment, with the electron on what is lost, in eV", "methods_and_checks": ["A threshold is the least energy that an electron has to bring for the parts at rest, with no barrier or resonance calculated, and a negative one means that the step gives out energy. Single points in PySCF, in a triple-zeta basis with diffuse functions (quadruple zeta for CCSD(T)), on ωB97X-D3(BJ) structures, with a shared spin–orbit shift and, unless the value is vertical, zero-point energy. A member may never have been made. Each ion has the lowest form that any start reached. Other isomers weren't searched for, and may lie lower. Thresholds of attachment aren't checked against measurements."], "members": [{"member": "e⁻ + MgH(NMe2) → MgH + NMe2⁻ (X = H)", "ωB97M-V": 2.49, "PBE0-D3(BJ)": 2.3, "r²SCAN-D4": 2.22, "B2GP-PLYP-D3(BJ)": 2.47, "CCSD(T)": 2.51}, {"member": "e⁻ + MgCl(NMe2) → MgCl + NMe2⁻ (X = Cl)", "ωB97M-V": 2.41, "PBE0-D3(BJ)": 2.22, "r²SCAN-D4": 2.14, "B2GP-PLYP-D3(BJ)": 2.36, "CCSD(T)": 2.43}, {"member": "e⁻ + Mg(NMe2)2 → Mg(NMe2) + NMe2⁻ (X = NMe2, dimethylamido)", "ωB97M-V": 2.44, "PBE0-D3(BJ)": 2.23, "r²SCAN-D4": 2.14, "B2GP-PLYP-D3(BJ)": 2.38, "CCSD(T)": 2.45}, {"member": "e⁻ + Mg(NMe2)(OH) → Mg(OH) + NMe2⁻ (X = OH, hydroxo)", "ωB97M-V": 2.43, "PBE0-D3(BJ)": 2.23, "r²SCAN-D4": 2.14, "B2GP-PLYP-D3(BJ)": 2.38, "CCSD(T)": 2.43}], "agreement": {"margin": 0.05, "all methods": {"on_each_member's_sign": {"agree": 4, "disagree": 0}, "on_each_pair's_order": {"agree": 2, "disagree": 0, "too_close_to_tell": 4}}, "PBE0-D3(BJ) against ωB97M-V": {"on_each_member's_sign": {"agree": 4, "disagree": 0}, "on_each_pair's_order": {"agree": 2, "disagree": 0, "too_close_to_tell": 4}, "mean_difference": -0.198, "mean_absolute_difference_as_percent_of_the_mean_size": 8.1, "mean_absolute_difference_in_changes_between_members_as_percent_of_their_mean_size": null}, "r²SCAN-D4 against ωB97M-V": {"on_each_member's_sign": {"agree": 4, "disagree": 0}, "on_each_pair's_order": {"agree": 2, "disagree": 0, "too_close_to_tell": 4}, "mean_difference": -0.282, "mean_absolute_difference_as_percent_of_the_mean_size": 11.6, "mean_absolute_difference_in_changes_between_members_as_percent_of_their_mean_size": null}, "B2GP-PLYP-D3(BJ) against ωB97M-V": {"on_each_member's_sign": {"agree": 4, "disagree": 0}, "on_each_pair's_order": {"agree": 2, "disagree": 0, "too_close_to_tell": 4}, "mean_difference": -0.045, "mean_absolute_difference_as_percent_of_the_mean_size": 1.8, "mean_absolute_difference_in_changes_between_members_as_percent_of_their_mean_size": null}, "CCSD(T) against ωB97M-V": {"on_each_member's_sign": {"agree": 4, "disagree": 0}, "on_each_pair's_order": {"agree": 2, "disagree": 0, "too_close_to_tell": 4}, "mean_difference": 0.0125, "mean_absolute_difference_as_percent_of_the_mean_size": 0.5, "mean_absolute_difference_in_changes_between_members_as_percent_of_their_mean_size": null}}}, {"quantity": "the threshold at 0 K of dissociative ionisation, in eV", "methods_and_checks": ["A threshold is the least energy that an electron has to bring for the parts at rest, with no barrier or resonance calculated, and a negative one means that the step gives out energy. Single points in PySCF, in a triple-zeta basis with diffuse functions (quadruple zeta for CCSD(T)), on ωB97X-D3(BJ) structures, with a shared spin–orbit shift and, unless the value is vertical, zero-point energy. A member may never have been made. Each ion has the lowest form that any start reached. Other isomers weren't searched for, and may lie lower. The check that follows covers only the members that are marked as within it. On 16 measured thresholds of dissociative ionisation (of halomethanes, three hydrides and three carbonyls), ωB97M-V is off by a mean of 0.25 eV (2.1%), which passes the limit of 3% that was set beforehand, as do its trends."], "members": [{"member": "e⁻ + MgH(NMe2) → MgH⁺ + NMe2 + 2 e⁻ (X = H)", "ωB97M-V": 9.81, "PBE0-D3(BJ)": 9.77, "r²SCAN-D4": 9.71, "B2GP-PLYP-D3(BJ)": 9.9, "CCSD(T)": 9.94}, {"member": "e⁻ + MgCl(NMe2) → MgCl⁺ + NMe2 + 2 e⁻ (X = Cl)", "ωB97M-V": 10.5, "PBE0-D3(BJ)": 10.45, "r²SCAN-D4": 10.33, "B2GP-PLYP-D3(BJ)": 10.58, "CCSD(T)": 10.64}, {"member": "e⁻ + Mg(NMe2)2 → Mg(NMe2)⁺ + NMe2 + 2 e⁻ (X = NMe2, dimethylamido)", "note": "In ωB97M-V the form found of Mg(NMe2)⁺ lies 0.06 eV above Mg and NMe2⁺ (rearranged), so it's at best metastable, and a loose complex of those would be lower. The singlet of Mg(NMe2)⁺ lies too close to its triplet to be sure of its spin.", "ωB97M-V": 9.75, "PBE0-D3(BJ)": 9.41, "r²SCAN-D4": 9.27, "B2GP-PLYP-D3(BJ)": 9.71, "CCSD(T)": 9.95}, {"member": "e⁻ + Mg(NMe2)(OH) → Mg(OH)⁺ + NMe2 + 2 e⁻ (X = OH, hydroxo)", "ωB97M-V": 10.23, "PBE0-D3(BJ)": 10.18, "r²SCAN-D4": 10.02, "B2GP-PLYP-D3(BJ)": 10.3, "CCSD(T)": 10.33}], "agreement": {"margin": 0.05, "all methods": {"on_each_member's_sign": {"agree": 4, "disagree": 0}, "on_each_pair's_order": {"agree": 5, "disagree": 0, "too_close_to_tell": 1}}, "PBE0-D3(BJ) against ωB97M-V": {"on_each_member's_sign": {"agree": 4, "disagree": 0}, "on_each_pair's_order": {"agree": 6, "disagree": 0}, "mean_difference": -0.12, "mean_absolute_difference_as_percent_of_the_mean_size": 1.2, "mean_absolute_difference_in_changes_between_members_as_percent_of_their_mean_size": 33.7}, "r²SCAN-D4 against ωB97M-V": {"on_each_member's_sign": {"agree": 4, "disagree": 0}, "on_each_pair's_order": {"agree": 6, "disagree": 0}, "mean_difference": -0.24, "mean_absolute_difference_as_percent_of_the_mean_size": 2.4, "mean_absolute_difference_in_changes_between_members_as_percent_of_their_mean_size": 44.2}, "B2GP-PLYP-D3(BJ) against ωB97M-V": {"on_each_member's_sign": {"agree": 4, "disagree": 0}, "on_each_pair's_order": {"agree": 6, "disagree": 0}, "mean_difference": 0.05, "mean_absolute_difference_as_percent_of_the_mean_size": 0.7, "mean_absolute_difference_in_changes_between_members_as_percent_of_their_mean_size": 15.0}, "CCSD(T) against ωB97M-V": {"on_each_member's_sign": {"agree": 4, "disagree": 0}, "on_each_pair's_order": {"agree": 5, "disagree": 0, "too_close_to_tell": 1}, "mean_difference": 0.142, "mean_absolute_difference_as_percent_of_the_mean_size": 1.4, "mean_absolute_difference_in_changes_between_members_as_percent_of_their_mean_size": 11.6}}}, {"quantity": "the threshold at 0 K of dissociative attachment, with the electron on what remains, in eV", "methods_and_checks": ["A threshold is the least energy that an electron has to bring for the parts at rest, with no barrier or resonance calculated, and a negative one means that the step gives out energy. Single points in PySCF, in a triple-zeta basis with diffuse functions (quadruple zeta for CCSD(T)), on ωB97X-D3(BJ) structures, with a shared spin–orbit shift and, unless the value is vertical, zero-point energy. A member may never have been made. Each ion has the lowest form that any start reached. Other isomers weren't searched for, and may lie lower. Thresholds of attachment aren't checked against measurements."], "members": [{"member": "e⁻ + MgH(NMe2) → MgH⁻ + NMe2 (X = H)", "ωB97M-V": 2.12, "PBE0-D3(BJ)": 1.91, "r²SCAN-D4": 1.91, "B2GP-PLYP-D3(BJ)": 2.22, "CCSD(T)": 2.15}, {"member": "e⁻ + MgCl(NMe2) → MgCl⁻ + NMe2 (X = Cl)", "ωB97M-V": 1.25, "PBE0-D3(BJ)": 1.11, "r²SCAN-D4": 1.16, "B2GP-PLYP-D3(BJ)": 1.35, "CCSD(T)": 1.35}, {"member": "e⁻ + Mg(NMe2)2 → Mg(NMe2)⁻ + NMe2 (X = NMe2, dimethylamido)", "ωB97M-V": 1.69, "PBE0-D3(BJ)": 1.49, "r²SCAN-D4": 1.48, "B2GP-PLYP-D3(BJ)": 1.76, "CCSD(T)": 1.75}, {"member": "e⁻ + Mg(NMe2)(OH) → Mg(OH)⁻ + NMe2 (X = OH, hydroxo)", "ωB97M-V": 1.71, "PBE0-D3(BJ)": 1.53, "r²SCAN-D4": 1.54, "B2GP-PLYP-D3(BJ)": 1.79, "CCSD(T)": 1.78}], "agreement": {"margin": 0.05, "all methods": {"on_each_member's_sign": {"agree": 4, "disagree": 0}, "on_each_pair's_order": {"agree": 5, "disagree": 0, "too_close_to_tell": 1}}, "PBE0-D3(BJ) against ωB97M-V": {"on_each_member's_sign": {"agree": 4, "disagree": 0}, "on_each_pair's_order": {"agree": 5, "disagree": 0, "too_close_to_tell": 1}, "mean_difference": -0.182, "mean_absolute_difference_as_percent_of_the_mean_size": 10.8, "mean_absolute_difference_in_changes_between_members_as_percent_of_their_mean_size": 8.7}, "r²SCAN-D4 against ωB97M-V": {"on_each_member's_sign": {"agree": 4, "disagree": 0}, "on_each_pair's_order": {"agree": 5, "disagree": 0, "too_close_to_tell": 1}, "mean_difference": -0.17, "mean_absolute_difference_as_percent_of_the_mean_size": 10.0, "mean_absolute_difference_in_changes_between_members_as_percent_of_their_mean_size": 15.2}, "B2GP-PLYP-D3(BJ) against ωB97M-V": {"on_each_member's_sign": {"agree": 4, "disagree": 0}, "on_each_pair's_order": {"agree": 5, "disagree": 0, "too_close_to_tell": 1}, "mean_difference": 0.0875, "mean_absolute_difference_as_percent_of_the_mean_size": 5.2, "mean_absolute_difference_in_changes_between_members_as_percent_of_their_mean_size": 4.2}, "CCSD(T) against ωB97M-V": {"on_each_member's_sign": {"agree": 4, "disagree": 0}, "on_each_pair's_order": {"agree": 5, "disagree": 0, "too_close_to_tell": 1}, "mean_difference": 0.065, "mean_absolute_difference_as_percent_of_the_mean_size": 3.8, "mean_absolute_difference_in_changes_between_members_as_percent_of_their_mean_size": 8.4}}}]}